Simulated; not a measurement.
{"formula": "Li2AlB5O10", "space_group": "P2_1/c", "property": "band gap", "method": {"name": "HSE06, without phonons or spin–orbit coupling, but for the values that name the coupling", "program": "dft"}, "notes": ["Coordinates of k are in the reciprocal axes of the conventional cell."], "structure": {"cell": {"a": 7.058, "b": 14.925, "c": 7.055, "beta": 90.71}, "sites": [["Li", "4e", 0.1015, 0.1718, 0.498], ["Li", "4e", 0.3016, 0.5711, 0.5864], ["Al", "4e", 0.1488, 0.1244, 0.0376], ["B", "4e", 0.2008, 0.0287, 0.4022], ["B", "4e", 0.2108, 0.7207, 0.52], ["B", "4e", 0.2416, 0, 0.7361], ["B", "4e", 0.3199, 0.6199, 0.0067], ["B", "4e", 0.4552, 0.2463, 0.4996], ["O", "4e", 0.081, 0.6544, 0.5318], ["O", "4e", 0.1492, 0.092, 0.2749], ["O", "4e", 0.1633, 0.0518, 0.5907], ["O", "4e", 0.1682, 0.6912, 0.9927], ["O", "4e", 0.2399, 0.0312, 0.9176], ["O", "4e", 0.2735, 0.2248, 0.0122], ["O", "4e", 0.2812, 0.5512, 0.8587], ["O", "4e", 0.3175, 0.5804, 0.1954], ["O", "4e", 0.3994, 0.6934, 0.5404], ["O", "4e", 0.4964, 0.159, 0.5267]], "relaxed_in": "r²SCAN", "starting_structure": "a measured one from the Crystallography Open Database"}, "values": {"band_gap_eV": 7.47, "gap_type": "indirect, but nearly direct", "valence_top_at": "zone-boundary point k = (0.5, 0, 0)", "conduction_bottom_at": "Γ", "least_direct_gap_eV": 7.5, "least_direct_gap_at": "Γ", "band_gap_with_spin_orbit_eV": 7.47}, "ground_state": {"method": "r²SCAN", "program": "dft", "energy_above_hull_meV_per_atom": 9, "band_gap_eV": 6.3, "magnetic_order": "none"}, "notes_on_the_results": {"notes": ["Spin–orbit coupling doesn't change the gap in r²SCAN on this structure, and so is taken not to change HSE06's."], "on_the_method": {"known_error": "In our tests on 19 crystals other than halides to which it gave over 6 eV, HSE06 missed the measured gap, mostly an edge of absorption, by 0.65 eV on average, and was usually too narrow."}}, "run_times": {"this_property": ["HSE06 single point with band energies (72 atoms, 8 k-points, bands at 4 k-points): 29 s on 32 vCPUs (AMD EPYC).", "r²SCAN+SOC single point with band energies (72 atoms, 16 k-points, with a search for the band edges over many further k-points): 54 s on 16 vCPUs (AMD EPYC).", "Together these used 30 vCPU-minutes.", "Of these, the runs added for a study of the band edges with spin–orbit coupling (methods run: r²SCAN+SOC) used 14 vCPU-minutes.", "A calculation may also rest on runs that weren't added for it."]}}